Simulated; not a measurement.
{"formula": "Li3TaO4", "space_group": "C2/c", "property": "point defect", "of": {"defect": "N on O's site", "site": ["O", "8f", 0.1657, 0.3762, 0.8625]}, "method": {"name": "r²SCAN supercell at one k-point, searched from several starting structures in PBEsol, relaxed in VASP, given its energies by single points in our DFT code, corrected for its size, and set against HSE06's band edges", "program": "VASP 6.6.1 for the supercells' structures, with our DFT code for their energies, our DFT code for the band edges and the permittivity, and pydefect 0.10.1 for the correction", "known_error": "Twenty-four acceptors' levels were 0.26 eV from measured ones on average, and mostly too deep; formation energies were 0.5 eV off for Schottky and Frenkel pairs, nearly all in halides, and a like calculation of neutral oxygen vacancies was 0.8 eV off. All those tests but the oxygen vacancies' had VASP's energies for the supercells, and not our DFT code's. The cells weren't relaxed again in our DFT code, which would usually change the energies only slightly. A capture's relaxation and emission peak are more sensitive to that."}, "notes": ["Its structure at a charge of +1 isn't described here, and may differ by bonds that are broken or made. No charge more positive than +3 was calculated, though it may reach one, so a level may be missing, and the formation energy too high. Only the nearest neighbours are listed, so longer bonds may be left out. In such a compound of Ta, HSE06's gap may be too wide as well as too narrow, and the levels' depths err with it. The edges' error also passes into the formation energies of charged states, and of those with a shallow or localised carrier.", "The remaining notes are on the crystal's structure and ground state.", "In a wide-gap oxide of Ti, V, Nb, Ta, Mo or W, the gap in r²SCAN is typically 0 to 15% below the measured edge of absorption, by our tests."], "caution": "Some of these results are doubtful; see the notes after them.", "structure": {"cell": {"a": 8.478, "b": 8.494, "c": 9.28, "beta": 117.06}, "sites": [["Li", "8f", 0.0413, 0.1023, 0.1251], ["Li", "8f", 0.1809, 0.3767, 0.3637], ["Li", "8f", 0.1869, 0.1186, 0.8862], ["Ta", "8f", 0.0796, 0.3583, 0.6248], ["O", "8f", 0.0578, 0.3904, 0.1126], ["O", "8f", 0.0606, 0.1372, 0.6179], ["O", "8f", 0.1657, 0.3762, 0.8625], ["O", "8f", 0.1956, 0.1249, 0.3678]], "relaxed_in": "r²SCAN", "starting_structure": "a measured one from the Crystallography Open Database"}, "values": {"host_band_gap_eV": 6.21, "stable_charges": null, "transition_levels": [{"charges": "+3/+2", "above_valence_band_eV": null, "below_conduction_band_eV": null}, {"charges": "+2/+1", "above_valence_band_eV": null, "below_conduction_band_eV": null}, {"charges": "+1/0", "above_valence_band_eV": null, "below_conduction_band_eV": null}, {"charges": "0/-1", "above_valence_band_eV": 2.1, "below_conduction_band_eV": 4.11}], "formation_energy_with_fermi_level_at_valence_band_top_eV": {"+3": null, "+2": null, "+1": null, "0": 2.44, "-1": 4.54}, "formation_energy_with_fermi_level_in_mid_gap_eV": 1.43, "growth_for_these_energies": {"favours_the_defect": "most", "chemical_potentials_from_elements_at_0_K_eV": {"N": -1.03, "O": -4.1}, "in_equilibrium_with": ["N₂ gas at 1000 K and 1 bar", "solid Li₈Ta₂O₉ (structure by analogy)", "solid LiTa₃N₄ from the Materials Project"]}, "unpaired_electrons": {"+3": null, "+2": null, "+1": 0, "0": 1, "-1": 0}, "capture_of_a_carrier": {"charge_before": 0, "captures": "electron", "zero_phonon_line_eV": 4.11, "relaxation_energy_eV": 1.37, "mean_phonon_energy_meV": 67, "huang_rhys_factor": 20.4, "classical_barrier_to_nonradiative_capture_eV": 1.38, "emission_peak_if_radiative_eV": 2.75, "emission_width_at_300_K_eV": 0.77}}, "ground_state": {"method": "r²SCAN", "program": "our DFT code", "energy_above_hull_meV_per_atom": 0, "magnetic_order": "none"}, "notes_on_the_results": {"notes": ["Charges from +3 to −1 were calculated, in a supercell of 128 atoms whose images lie 9.3 Å apart. There, at one mean-value k-point, away from Γ, VASP relaxed 17 defect structures with PBEsol, and then, with r²SCAN, the best at each charge that the defect held. A relaxation stops, often at its first step in the second functional, once it is predicted to gain under 4 meV more in the first or 8 meV in the second, and that gain is counted. One that runs out of steps may have up to 50 meV left. The size correction (after Kumagai and Oba) uses a static permittivity of 14 to 21 by axis. Of three sites it is on the one that is lowest at a charge of −1, by 0.43 and 0.43 eV in PBEsol. Its other charges were started only there, and on another site its levels may differ. Of the four sites that O has, only three were calculated.", "Aligned by the mean electrostatic potential, HSE06's valence-band top lies 0.76 eV below r²SCAN's, and its conduction-band bottom 0.32 eV above r²SCAN's, whose gap is 5.13 eV with the supercell's settings. These values leave out spin–orbit coupling, which narrows the ground state's gap by 0.05 eV. Unless it is said below, a deep level stays put while those edges move, so its depth changes by that edge's shift.", "The formation energies and levels are from single points in our DFT code with r²SCAN, at the same k-point, on the structures that VASP relaxed: the perfect cell's and the defect's at charges of +3, +2, +1, 0 and −1. The elements' energies are our DFT code's too, as the chemical potentials are. The structures, the spins, the orbitals that decide which states count and the relaxation that follows a capture are VASP's. So are r²SCAN's own gap and band edges above, and the energy by which the perfect crystal traps a carrier, which therefore compares only roughly with the energies here.", "At a charge of −1, it has 2 Ta at 1.92 to 2.04 Å and 4 Li at 2.07 to 2.32 Å, where O had 2 Ta at 1.99 to 2.14 Å and 4 Li at 2.09 to 2.44 Å. At a charge of 0, with one unpaired electron and 66% of the atoms' spin on one N, it has 2 Ta at 2.06 to 2.18 Å and 4 Li at 2.08 to 2.31 Å, where O had 2 Ta at 1.99 to 2.14 Å and 4 Li at 2.09 to 2.44 Å. At a charge of +2, with one unpaired electron and 61% of the atoms' spin on one N, it has 1 O at 1.44 Å and 2 Ta at 2.06 to 2.09 Å, where O had 2 Ta at 1.99 to 2.14 Å and 3 Li at 2.09 to 2.20 Å (of which 3 Li are now 2.33 to 2.96 Å away), and lies 0.7 Å off the site. At a charge of +3, it has 2 O at 1.44 to 1.51 Å, 1 Ta at 2.01 Å and 1 Li at 2.14 Å, where O had 2 Ta at 1.99 to 2.14 Å and 3 Li at 2.09 to 2.20 Å (of which 2 Li are now 2.95 to 3.19 Å away and 1 Ta is now 2.30 Å away), and lies 1.2 Å off the site.", "At a charge of 0 the defect can capture an electron from the conduction-band bottom, which frees 4.11 eV. The atoms then move, by 2.4 amu^½ Å in mass-weighted distance, and give 1.37 eV to phonons, so the emission peaks at 2.75 eV. Of that relaxation, 0.40 eV is the correction for the cell's size, mostly for the ions' polarisation beyond it. The motion and its forces are only those within the cell. By the forces that set off that motion, the phonons' mean energy is 67 meV, and so the Huang–Rhys factor is 20. That makes the band 0.71 eV wide at half its height in the cold, and 0.77 eV at 300 K. The two states' parabolas cross 1.4 eV up, which is the classical barrier to capture without light. Any error in HSE06's gap passes into these energies. Stiff modes rule the phonons' mean energy, so the Huang–Rhys factor is a lower bound. The electron is taken from its band's edge, though by this method it first traps itself in this crystal, by 1.01 eV, which would lower the zero-phonon line by as much. In our tests in GaN, this method's emission peaks were 0.15 to 0.9 eV too low.", "The closed shell at a charge of +1 came out unstable beside a stable open one, from whose structure it wasn't started. So a lower form or spin of it may have been missed, and its energy and levels aren't settled.", "These numbers aren't settled, and are only for information. With the Fermi level at the valence-band top, the formation energy came out at 0.99 eV at a charge of +1.", "N₂ and O₂ are taken as no richer than at 1000 K and 1 bar, and all else is at 0 K. With the Fermi level near enough to the valence-band top, or less than 1.67 eV below the conduction-band bottom, its energy is below zero, so it would form until it had pushed the Fermi level back.", "With two or more holes, this defect may have a lower structure than the search found, since the atoms around it can then bond or move in more ways than were tried. So the values that this is likeliest to change aren't given, and the others are for the structures that were found."]}, "run_times": {"this_property": ["Our DFT code, r²SCAN single point, 7 runs: from 11 s (32 atoms, 32 k-points) to 3.1 min (128 atoms, 1 k-point, spin-polarised) on 4 vCPUs, summing to 9.4 min.", "Our DFT code, HSE06 single point with band energies (32 atoms, 18 k-points, bands at 3 k-points): 64 s on 16 vCPUs (AMD EPYC).", "Our DFT code, r²SCAN single point with band energies (32 atoms, 72 k-points, bands at 4 k-points): 7 s on 16 vCPUs (AMD EPYC).", "Our DFT code, r²SCAN DFPT Γ-point phonons, permittivity and Born charges with their ground state (32 atoms, 32 k-points, further k-points of its own for the field's response): 52 s on 16 vCPUs (AMD EPYC).", "pydefect, finite-size charge corrections, 20 runs: 2 to 4 s each on 4 vCPUs, summing to 57 s.", "Its runs, timed or not, include those on the perfect crystal, and any on an element, but not those behind its hull of competing phases."]}}